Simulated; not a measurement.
{"series": "surface segregation, as the face changes (dopant: Zn; its sublattice: cation sites; crystal: GaAs; cover: none)", "what_changes": "the face", "about": "These values are gathered from the members' own records, and the series may have further members that aren't given here. A pair of members is compared in the methods that have both. The methods disagree on it if two put it in opposite orders, each by more than any stated margin, and it's otherwise too close to tell if one is within that margin. Signs are counted likewise. A percentage is null where the mean size is within the margin. Agreement between methods doesn't show that they're right.", "quantities": [{"quantity": "the segregation energy from a deep layer to the lowest site in the outermost layer of the atoms that it replaces, with any cover left in place, in eV", "methods_and_checks": ["Plane-wave PAW DFT on slabs in the DFT code, with no zero-point terms. The structures were relaxed with r²SCAN+rVV10, and any other method is a single point on those. This sort of step missed our check against measurements. Against 6 measured segregation enthalpies on Si(001) and Ge(001), r²SCAN+rVV10 was off by 0.29 eV on average (53% of their mean size), and too low in 4. On the same structures the error was 0.30 eV (53%) in HSE06-D3(BJ), 0.26 eV (47%) in rev-vdW-DF2, 0.28 eV (51%) in RPBE. Of 9 differences over 0.3 eV between those cases, r²SCAN+rVV10 had the right sign in 8, and was off by 0.39 eV (72%) on average. The references are all one laboratory's, from growth that may not have reached equilibrium, and no compound was checked. RPBE has no dispersion term, so can put a state that dispersion binds, as it does a large adsorbed molecule, far too high. The methods' agreement is therefore also counted without it. "], "members": [{"member": "(001)-c(4×4)α", "note": "Its own record lists a doubt.", "r²SCAN+rVV10": -0.49, "HSE06-D3(BJ)": -0.57, "rev-vdW-DF2": -0.42, "RPBE": -0.48}, {"member": "(001)-c(4×4)β", "note": "Its own record lists a doubt.", "r²SCAN+rVV10": -0.25, "HSE06-D3(BJ)": -0.48, "rev-vdW-DF2": 0.0, "RPBE": -0.01}, {"member": "(001)-β2(2×4)", "note": "Its own record lists a doubt. The program warned of one of its states in HSE06-D3(BJ).", "r²SCAN+rVV10": -0.23, "HSE06-D3(BJ)": -0.45, "rev-vdW-DF2": -0.06, "RPBE": -0.11}, {"member": "(110)", "note": "The program warned of one of its states in HSE06-D3(BJ).", "r²SCAN+rVV10": -0.11, "HSE06-D3(BJ)": -0.3, "rev-vdW-DF2": 0.06, "RPBE": 0.04}, {"member": "(111)A-2×2", "note": "Its own record lists a doubt. The program warned of one of its states in HSE06-D3(BJ).", "r²SCAN+rVV10": -0.24, "HSE06-D3(BJ)": -0.31, "rev-vdW-DF2": -0.17, "RPBE": -0.21}, {"member": "(111)B-2×2", "note": "Its own record lists a doubt.", "r²SCAN+rVV10": 0.12, "HSE06-D3(BJ)": -0.09, "rev-vdW-DF2": 0.37, "RPBE": 0.37}], "agreement": {"margin": 0.03, "all methods but RPBE": {"on_each_member's_sign": {"agree": 3, "disagree": 2, "too_close_to_tell": 1}, "on_each_pair's_order": {"agree": 11, "disagree": 2, "too_close_to_tell": 2}}, "all methods": {"on_each_member's_sign": {"agree": 3, "disagree": 2, "too_close_to_tell": 1}, "on_each_pair's_order": {"agree": 11, "disagree": 2, "too_close_to_tell": 2}}, "HSE06-D3(BJ) against r²SCAN+rVV10": {"on_each_member's_sign": {"agree": 5, "disagree": 1}, "on_each_pair's_order": {"agree": 11, "disagree": 0, "too_close_to_tell": 4}, "mean_difference": -0.167, "mean_absolute_difference_as_percent_of_the_mean_size": 69.4, "mean_absolute_difference_in_changes_between_members_as_percent_of_their_mean_size": 35.6}, "rev-vdW-DF2 against r²SCAN+rVV10": {"on_each_member's_sign": {"agree": 4, "disagree": 1, "too_close_to_tell": 1}, "on_each_pair's_order": {"agree": 12, "disagree": 0, "too_close_to_tell": 3}, "mean_difference": 0.163, "mean_absolute_difference_as_percent_of_the_mean_size": 68.1, "mean_absolute_difference_in_changes_between_members_as_percent_of_their_mean_size": 41.4}, "RPBE against r²SCAN+rVV10": {"on_each_member's_sign": {"agree": 4, "disagree": 1, "too_close_to_tell": 1}, "on_each_pair's_order": {"agree": 12, "disagree": 0, "too_close_to_tell": 3}, "mean_difference": 0.133, "mean_absolute_difference_as_percent_of_the_mean_size": 55.6, "mean_absolute_difference_in_changes_between_members_as_percent_of_their_mean_size": 53.4}}}, {"quantity": "the segregation energy from a deep layer to the lowest site in the second outermost layer of the atoms that it replaces, with any cover left in place, in eV", "methods_and_checks": ["Plane-wave PAW DFT on slabs in the DFT code, with no zero-point terms. The structures were relaxed with r²SCAN+rVV10, and any other method is a single point on those. This sort of step missed our check against measurements. Against 6 measured segregation enthalpies on Si(001) and Ge(001), r²SCAN+rVV10 was off by 0.29 eV on average (53% of their mean size), and too low in 4. On the same structures the error was 0.30 eV (53%) in HSE06-D3(BJ), 0.26 eV (47%) in rev-vdW-DF2, 0.28 eV (51%) in RPBE. Of 9 differences over 0.3 eV between those cases, r²SCAN+rVV10 had the right sign in 8, and was off by 0.39 eV (72%) on average. The references are all one laboratory's, from growth that may not have reached equilibrium, and no compound was checked. RPBE has no dispersion term, so can put a state that dispersion binds, as it does a large adsorbed molecule, far too high. The methods' agreement is therefore also counted without it. "], "members": [{"member": "(001)-c(4×4)α", "note": "Its own record lists a doubt.", "r²SCAN+rVV10": -0.14, "HSE06-D3(BJ)": -0.37, "rev-vdW-DF2": 0.08, "RPBE": 0.07}, {"member": "(001)-c(4×4)β", "note": "Its own record lists a doubt. The program warned of one of its states in HSE06-D3(BJ).", "r²SCAN+rVV10": -0.02, "HSE06-D3(BJ)": -0.08, "rev-vdW-DF2": 0.08, "RPBE": 0.12}, {"member": "(001)-β2(2×4)", "note": "Its own record lists a doubt. The program warned of one of its states in HSE06-D3(BJ).", "r²SCAN+rVV10": -0.16, "HSE06-D3(BJ)": -0.37, "rev-vdW-DF2": 0.03, "RPBE": -0.02}, {"member": "(110)", "note": "The program warned of one of its states in HSE06-D3(BJ).", "r²SCAN+rVV10": 0.01, "HSE06-D3(BJ)": 0.01, "rev-vdW-DF2": 0.03, "RPBE": 0.01}, {"member": "(111)A-2×2", "note": "Its own record lists a doubt. The program warned of one of its states in HSE06-D3(BJ).", "r²SCAN+rVV10": -0.1, "HSE06-D3(BJ)": -0.11, "rev-vdW-DF2": -0.06, "RPBE": -0.06}, {"member": "(111)B-2×2", "note": "Its own record lists a doubt.", "r²SCAN+rVV10": -0.01, "HSE06-D3(BJ)": -0.02, "rev-vdW-DF2": -0.02, "RPBE": -0.02}], "agreement": {"margin": 0.03, "all methods but RPBE": {"on_each_member's_sign": {"agree": 1, "disagree": 2, "too_close_to_tell": 3}, "on_each_pair's_order": {"agree": 3, "disagree": 7, "too_close_to_tell": 5}}, "all methods": {"on_each_member's_sign": {"agree": 1, "disagree": 2, "too_close_to_tell": 3}, "on_each_pair's_order": {"agree": 3, "disagree": 7, "too_close_to_tell": 5}}, "HSE06-D3(BJ) against r²SCAN+rVV10": {"on_each_member's_sign": {"agree": 3, "disagree": 0, "too_close_to_tell": 3}, "on_each_pair's_order": {"agree": 10, "disagree": 0, "too_close_to_tell": 5}, "mean_difference": -0.0867, "mean_absolute_difference_as_percent_of_the_mean_size": 118.2, "mean_absolute_difference_in_changes_between_members_as_percent_of_their_mean_size": 136.4}, "rev-vdW-DF2 against r²SCAN+rVV10": {"on_each_member's_sign": {"agree": 1, "disagree": 1, "too_close_to_tell": 4}, "on_each_pair's_order": {"agree": 4, "disagree": 5, "too_close_to_tell": 6}, "mean_difference": 0.0933, "mean_absolute_difference_as_percent_of_the_mean_size": 131.8, "mean_absolute_difference_in_changes_between_members_as_percent_of_their_mean_size": 130.3}, "RPBE against r²SCAN+rVV10": {"on_each_member's_sign": {"agree": 1, "disagree": 1, "too_close_to_tell": 4}, "on_each_pair's_order": {"agree": 5, "disagree": 4, "too_close_to_tell": 6}, "mean_difference": 0.0867, "mean_absolute_difference_as_percent_of_the_mean_size": 122.7, "mean_absolute_difference_in_changes_between_members_as_percent_of_their_mean_size": 122.7}}}]}